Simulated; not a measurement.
{"formula": "Cs2Pt(SeO3)2", "space_group": "C2/m", "property": "relaxed structure and formation energy", "method": {"name": "r²SCAN", "program": "dft", "known_error": "On oxides and halides in our tests, it missed measured formation enthalpies by 0.07 eV per atom and volumes by 1% on average. Its competing phases and elements may have used any of our builds. Put on one zero, their energies agreed within 0.13 meV per atom in nine of ten, but about one magnetic run in fifty ended in another state."}, "notes": ["The values with spin–orbit coupling rest on a further run, with no atom moved. All the others leave it out.", "The hull is built from a list of measured and predicted phases of these elements, in the same method. Most of those were relaxed by a learned potential and then loosely by DFT, which in a few left the potential's cell as it was.", "In our tests the cohesive energies of 22 transition metals missed by 0.4 eV per atom on average, and a compound carries its elements' errors in proportion.", "A label such as O1 counts that element's sites, in the structure's order.", "The formation energy is relative to bcc Cs, fcc Pt, trigonal Se and O₂ molecules.", "Our list of phases has no other structure of this formula, so none was compared.", "In our tests on compounds of Rh, Ir, Pd, Pt or Au with oxygen or a halogen, the gap in r²SCAN was typically 30 to 50% narrower than HSE06's, which may itself be too wide.", "With spin–orbit coupling a gap in r²SCAN is usually too narrow, so it needn't be nearer the real one than the gap without."], "structure": {"cell": {"a": 13.668, "b": 5.354, "c": 7.617, "beta": 121.04}, "sites": [["Cs", "4i", 0.2002, 0, 0.7315], ["Pt", "2a", 0, 0, 0], ["Se", "4i", 0.4701, 0, 0.6996], ["O", "4i", 0.3889, 0, 0.1565], ["O", "8j", 0.0819, 0.2478, 0.2303]], "relaxed_in": "r²SCAN", "before_relaxation": {"source": "a calculated one from the Alexandria database", "space_group": "C2/m", "cell": {"a": 13.973, "b": 5.445, "c": 7.8, "beta": 120.74}, "sites": [["Cs", "4i", 0.2076, 0, 0.7357], ["Pt", "2a", 0, 0, 0], ["Se", "4i", 0.4756, 0, 0.7039], ["O", "4i", 0.3843, 0, 0.1606], ["O", "8j", 0.0764, 0.2462, 0.2272]]}}, "values": {"formation_energy_eV_per_atom": -1.146, "energy_above_hull_meV_per_atom": 74, "cohesive_energy_eV_per_atom": 3.8, "band_gap_eV": 2.11, "gap_is_direct": true, "least_direct_gap_eV": 2.11, "density_g_per_cm3": 4.97, "volume_Å3_per_atom": 21.71, "magnetic_order": "none", "formation_energy_with_spin_orbit_eV_per_atom": -1.143, "band_gap_with_spin_orbit_eV": 2.0, "least_direct_gap_with_spin_orbit_eV": 2.0, "dimensions_of_bonding": 3, "is_polar": false, "nearest_neighbours_Å": {"Se–O": 1.65, "Pt–O": 2.02, "Cs–O": 2.92}, "neighbours": {"Cs": "7 O at 2.92 to 3.55 Å [2 more O at 4.23 Å]", "Pt": "4 O at 2.02 Å [PtO₄ square, angles 82 to 98°]", "Se": "3 O (1 at 1.65 and 2 at 1.73 Å) [SeO₃ trigonal pyramid]", "O1": "1 Se at 1.65 Å and 3 Cs (1 at 2.92 and 2 at 3.23 Å)", "O2": "1 Se at 1.73 Å, 1 Pt at 2.02 Å (Se–O–Pt 130°) and 2 Cs at 3.14 and 3.55 Å"}, "shortest_distances_of_other_pairs_Å": {"Cs–Se": 3.82}, "lowest_mixture_of_other_formulas": [{"formula": "Cs2SeO4", "space_group": "Pnma", "share_of_atoms": 0.636, "formation_energy_eV_per_atom": -1.561, "structure_is_from": "the Materials Project"}, {"formula": "Pt(SeO3)2", "space_group": "Pa-3", "share_of_atoms": 0.182, "formation_energy_eV_per_atom": -0.719, "structure_is_by_analogy": true}, {"formula": "Pt3O4", "space_group": "Pm-3n", "share_of_atoms": 0.106, "formation_energy_eV_per_atom": -0.575, "structure_is_from": "the Materials Project"}, {"formula": "PtSe2", "space_group": "P-3m1", "share_of_atoms": 0.076, "formation_energy_eV_per_atom": -0.458, "structure_is_from": "the Materials Project"}], "energy_above_that_mixture_meV_per_atom": 74}, "notes_on_the_results": {"notes": ["DFT reaches this structure both by itself and after a learned potential has taken the relaxation's first steps. No distortion of lower symmetry was looked for, except any that an order of spins or orbitals brings, so the crystal may be unstable against one.", "Through its 4 O, Pt shares corners with 4 Se. Through its 3 O, Se shares corners with 2 Pt. That count leaves out Cs.", "The strongest bonds, judged by their lengths, form a three-dimensional network, which would be layers without the Cs–O bonds of 3.55 Å or more.", "No moments survive from a start with parallel spins.", "The band gap is direct, at a point near k = (1, 0.45, −0.5). Here k is in the reciprocal axes of the conventional cell."]}, "run_times": {"relaxation_and_ground_state": ["The learned potential PET-MAD, first guess at the structure, which DFT may not use (11 atoms): 15 s on 4 vCPUs (AMD EPYC).", "r²SCAN single point, 4 runs (11 atoms): from 8 s (36 k-points) to 26 s (200 k-points) on 4 vCPUs (Intel Xeon), summing to 68 s.", "r²SCAN relaxation, 2 runs (11 atoms, 7 steps): 19 s (24 k-points) and 21 s (45 k-points) on 4 vCPUs (Intel Xeon).", "r²SCAN single point with band energies (11 atoms, 45 k-points, bands at 90 k-points): 10 s on 16 vCPUs (Intel Xeon).", "r²SCAN single point with band energies (11 atoms, 45 k-points, bands at 25 k-points): 15 s on 4 vCPUs (Intel Xeon).", "r²SCAN+SOC single point with band energies, 2 runs (11 atoms, 36 k-points): 15 s (with a search for the band edges over many further k-points) and 19 s (bands at 12 k-points) on 16 vCPUs (Intel Xeon).", "Together these used 21 vCPU-minutes."]}}